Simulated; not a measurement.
{"formula": "CdInAsS", "space_group": "R3m", "property": "large polarons", "method": {"name": "r²SCAN+rVV10, by Fröhlich's model and Feynman's solution of it, from the band masses, the Born charges and the vibrations at Γ, with the response to a field in r²SCAN", "program": "dft", "known_error": "In our tests on six simple semiconductors and halides, the electrons' coupling lay within 20% of the value that follows from measurements in five (listed by Devreese, arXiv:cond-mat/0004497) and was half of it in CuCl (whose measured phonon we took from memory), and holes, edges of d or f bands and compounds of Pb, Bi or Po weren't tested."}, "notes": ["Spin–orbit coupling is left out. Where an edge is made of the levels of In or As, other than s levels, it can change that carrier's mass severalfold, and the other values change with the mass.", "Masses are in electron masses, at the polar phonons' energy from each band edge, and α is the Fröhlich coupling. The model leaves out short-range forces, which can trap a carrier whatever its α."], "caution": "Some of these results are doubtful; see the notes after them.", "structure": {"cell": {"a": 4.232, "c": 20.628}, "sites": [["Cd", "3a", 0, 0, 0], ["In", "3a", 0, 0, 0.4981], ["As", "3a", 0, 0, 0.8733], ["S", "3a", 0, 0, 0.3753]], "relaxed_in": "r²SCAN+rVV10", "starting_structure": "a calculated one, made by putting other elements into a structure from the Materials Project or the Crystallography Open Database and relaxing it with the learned potential PET-OMat"}, "values": {"electron_frohlich_coupling": 0.176, "electron_polaron_binding_meV": 5.8, "electron_polaron_mass_m_e": 0.064, "hole_frohlich_coupling": 0.453, "hole_polaron_binding_meV": 15, "hole_polaron_mass_m_e": 0.5, "mean_longitudinal_polar_phonon_meV": 33}, "ground_state": {"method": "r²SCAN+rVV10", "program": "dft", "energy_above_hull_meV_per_atom": 20, "magnetic_order": "none"}, "notes_on_the_results": {"notes": ["ε∞ is 8.55 and ε₀ is 12.1, and 1/ε∞ − 1/ε₀, as a mean over directions, is 0.0344. The longitudinal polar modes that screen most lie between 28 and 38 meV.", "Electrons, at Γ: the conductivity mass is 0.062, and α uses ⟨√m⟩² = 0.063. Summed over the polar modes, α is 0.18, and with a mean phonon of 33 meV the length √(ħ/2mω) is 43.0 Å. The polaron is bound by 5.8 meV, and its mass is 0.064.", "Holes, at Γ: the conductivity mass is 0.45, and α uses ⟨√m⟩² = 0.40, over 2 bands. Summed over the polar modes, α is 0.45, and with a mean phonon of 33 meV the length √(ħ/2mω) is 17.0 Å. The polaron is bound by 15.1 meV, and its mass is 0.50. With the band's anisotropy, the coupling is taken to add to the polaron's mass as α = 0.55 would in a round band. By direction and band, the masses run from about 0.046 to 3.6 or more, so one mass stands for them only roughly.", "With so narrow a calculated gap, ε∞ and a light band's mass can be far off, and the polarons' values with them.", "The remaining notes are on the crystal's structure and ground state.", "At its size, the gap in r²SCAN+rVV10 is typically 20 to 40% too narrow, by our tests, and can be under half the real one."]}, "run_times": {"this_property": ["r²SCAN+rVV10 finite-difference Γ-point phonons with their ground state (4 atoms, 392 k-points): 17 s on 16 vCPUs (AMD EPYC).", "r²SCAN DFPT permittivity and Born charges with their ground state (4 atoms, 392 k-points, further k-points of its own for the field's response): 1.8 min on 4 vCPUs (Intel Xeon 6975P-C).", "r²SCAN+rVV10 single point with band energies (4 atoms, 242 k-points, bands at 56 k-points): 6 s on 4 vCPUs (AMD EPYC).", "Together these used 12 vCPU-minutes."]}}